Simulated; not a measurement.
{"formula": "KNbO3", "space_group": "R3m", "property": "orbital make-up of the electronic states", "method": {"name": "r²SCAN, with Löwdin's projections of the states", "program": "our DFT code", "known_error": "In our tests on 61 crystals, our DFT code and VASP agreed within 0.05 eV on a centre and 1 point on a share nine times in ten, but another choice of orbitals often changes a share by 10 to 60% of itself, and typically moves a centre by 0.1 eV, or by 0.3 for an early metal's d and 0.7 for a metal's p."}, "notes": ["Our DFT code projects the states on free atoms' orbitals, made orthogonal by Löwdin's method, and our own script averages over energy, so counts and shares are approximate.", "A shell's centre is the mean energy of the middle 80% of its filled states, over all its element's atoms, and its marks are the means around their 10% and 90% points. Its count includes its share of the bonds, so a formally empty shell has one too.", "What a shell has below the lowest energy that is counted, as in the 2s bands of N, O and F, is left out, so its count can be short.", "Energies are from the valence-band top, and states are counted down to −12 eV, or −17 for K 3p. A shell may have gaps between its marks, so its centre is a mean and needn't be a level. Weight in a distant band can pull a mark far out, and the centre too.", "The shares of the highest filled and the lowest empty state are means over any states that are degenerate with them. Those within 0.3 eV can differ, since a flatter band nearby can outweigh that state.", "The rest of the states lies in shells that aren't named, such as most elements' outer s, or in no orbital, as between the atoms. Most metals' empty p shells aren't projected on, so their neighbours' counts and shares take in part of that weight.", "The remaining notes are on the crystal's structure and ground state.", "The gap in r²SCAN is typically 20 to 30% too narrow, by our tests."], "values": {"filled_shells": {"K 3p": {"electrons_per_atom": 6.0, "centre_eV": -11.12, "lower_mark_eV": -11.2, "upper_mark_eV": -11.0}, "Nb 4d": {"electrons_per_atom": 2.6, "centre_eV": -3.49, "lower_mark_eV": -4.9, "upper_mark_eV": -2.1}, "O 2p": {"electrons_per_atom": 4.9, "centre_eV": -2.16, "lower_mark_eV": -4.3, "upper_mark_eV": -0.6}}, "shares_within_0.3_eV_of_the_valence_band_top_percent": {"O 2p": 99, "the rest": 1}, "shares_within_0.3_eV_of_the_conduction_band_bottom_percent": {"Nb 4d": 84, "O 2p": 14, "the rest": 2}, "shares_of_the_highest_filled_state_percent": {"O 2p": 99, "the rest": 1}, "shares_of_the_lowest_empty_state_percent": {"Nb 4d": 86, "O 2p": 13, "the rest": 1}}, "structure": {"cell": {"a": 5.68, "c": 6.985}, "sites": [["K", "3a", 0, 0, 0], ["Nb", "3a", 0, 0, 0.4877], ["O", "9b", 0.1656, 0.8344, 0.3499]], "relaxed_in": "r²SCAN", "starting_structure": "a calculated one from the Materials Project"}, "ground_state": {"method": "r²SCAN", "program": "our DFT code", "energy_above_hull_meV_per_atom": 0, "magnetic_order": "none"}, "notes_on_the_results": {"notes": ["The highest energy at which K 3p holds most of the states is −11.00 eV, and the next band begins 5.80 eV above that."]}, "run_times": {"this_property": ["Our DFT code, r²SCAN single point with density of states (5 atoms, 6×6×6 k-mesh, 14×14×14 k-mesh for the density of states): 21 s on 4 vCPUs (AMD EPYC)."]}}